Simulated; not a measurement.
{"material": "amorphous SiO₂/largely crystalline HfO₂ with an oxide layer of 50% Ag and 50% Mg", "family": "dipole layers between amorphous silica and largely crystalline hafnia", "design": {"dopant": "Mg", "codopant": "Ag", "share": 50}, "added_cations_1e14_per_cm2": {"Ag": 3.63, "Mg": 3.63}, "method": "Learned potentials made this structure. NEP89 quenched the two films, and PET-MAD relaxed them, and then, with every mass set to 25 u, melted the middle of the stack at 5000 K, held it at 3200 K for 4.5 ps, cooled it to 1400 K in 9 ps and then to 100 K, and relaxed it. r²SCAN at 500 eV (PAW, Γ point, dipole correction) then relaxed it for up to 12 steps, towards 0.12 eV/Å. Atoms tagged 0 stayed where the potentials put them, and those tagged 2 moved as one body. The undoped stacks' and crystalline oxides' values were calculated beforehand in the DFT code, with the same PAW files. A threshold shift is the vacuum step of a blank, which is the same stack with a layer of HfO₂, less this stack's.", "check_against_measurements": "This method missed its check: for six elements, differences between mean shifts were 0.32 V off, where 0.25 was allowed and predicting no change gives 0.44. That supports a large change's direction, and not its size. The other quantities are unchecked. No measured shift was compared for Ag.", "limits": "There is no silicon channel, gate metal or fixed charge, and the layer was put at the interface by hand. The potentials have no explicit long-range electrostatics. PET-MAD's energies favour large dipoles more than r²SCAN's do, so it probably exaggerates differences between layers. The slab's free faces can set its gap. The melt's height is fixed by an assumed volume for each oxide, which the added thickness mostly repeats.", "note": "This is one small glass. Its step scatters from glass to glass by 0.6 to 1.2 V, depending on the layer, so only the mean of many is a prediction. A state's shares are as the DFT code divides it among the atoms, and another division would give other shares.", "zero_of_the_shifts": "The blank only adds HfO₂ to HfO₂, which should shift nothing, yet its vacuum step lies 0.26 ± 0.05 V from that of the stack with no layer, for an unknown cause. So the zero of these shifts is unsure by about that much, and those from the blank were mostly more negative than the measured ones.", "threshold_shift_of_all_cells_V": {"mean": -0.776, "standard_error": 0.081, "cells": 123, "mean_from_the_stack_with_no_layer": -0.506}, "r2SCAN": {"vacuum_step_hafnia_less_silica_eV": 0.849, "slab_gap_eV": 2.086, "highest_filled_state_shares": {"O": 0.51, "Si": 0.0, "Hf": 0.04, "Mg": 0.0, "Ag": 0.46}, "lowest_empty_state_shares": {"O": 0.46, "Si": 0.07, "Hf": 0.03, "Mg": 0.01, "Ag": 0.43}, "threshold_shift_V": -2.706, "largest_force_left_eV_per_angstrom": 0.068, "dopants": {"Ag": {"effective_coordination_number": 3.88, "oxygen_bond_angstrom": 2.37, "share_of_its_oxygens_on_Si": 0.53, "share_of_its_oxygens_on_Hf": 0.93}, "Mg": {"effective_coordination_number": 4.04, "oxygen_bond_angstrom": 2.01, "share_of_its_oxygens_on_Si": 0.6, "share_of_its_oxygens_on_Hf": 0.6}}, "Si_O_Si_bridges": 41, "oxygens_on_one_Si": 15, "O_O_bonds": 0}, "structure_from_the_learned_potentials": {"cell_angstrom": [10.5, 10.5, 28.0], "elements": "O O Si O Si O O O O O Si Si O O O O O O O Si O O Si O O O O O Si O O O O Si O Si O Si O O Si O O O Si O O O Si O Si Si Si Si Si O O O O O O O O O Si Si Si Si O Si O Si Hf O O O Hf Hf O O O O O O Hf Hf O O O O O O O O O O O O O O O Hf Hf O O Hf Hf O O Hf Hf O O O Hf O O Hf Hf Hf O Hf O O O O O Hf O O Hf Hf O Hf O O O O Hf Hf O O Hf Hf Mg Ag O Ag Mg O Ag Mg Ag O O Mg O O", "tags": "00010011011110000011101100110101000001010110010010111111110011111000000011221221212122212111122122222211211112222122112211212112221121111212111211111111111111", "positions_angstrom": [[3.497, 2.172, 6.156], [4.709, 10.22, 8.484], [0.591, 2.062, 8.518], [7.473, 2.55, 9.371], [2.102, 1.363, 6.167], [1.678, 7.81, 5.059], [10.461, 3.833, 11.621], [4.24, 7.066, 13.398], [9.574, 1.588, 8.175], [8.671, 0.285, 10.283], [6.979, 4.06, 9.648], [9.555, 5.135, 11.273], [5.762, 4.162, 10.682], [1.025, 2.388, 5.501], [9.637, 4.157, 6.25], [4.038, 8.484, 5.711], [7.383, 0.137, 8.126], [5.687, 0.768, 6.316], [4.502, 7.807, 10.869], [3.998, 8.319, 12.38], [10.281, 5.989, 10.018], [10.448, 8.305, 8.792], [4.14, 1.038, 9.449], [8.162, 4.755, 10.549], [1.365, 6.654, 7.439], [8.922, 6.267, 7.87], [8.41, 7.99, 10.138], [2.266, 7.476, 9.677], [2.509, 8.99, 5.817], [10.333, 9.188, 11.614], [2.26, 10.498, 5.291], [0.638, 1.831, 10.124], [4.19, 7.248, 8.087], [8.236, 1.189, 8.994], [9.948, 6.637, 5.524], [6.011, 10.142, 7.458], [7.526, 5.428, 5.83], [3.875, 6.989, 9.643], [5.747, 3.474, 6.231], [6.571, 0.49, 14.233], [4.978, 2.168, 6.771], [6.922, 8.427, 14.535], [9.46, 6.197, 12.473], [4.911, 2.234, 8.414], [9.001, 5.64, 6.378], [7.67, 9.454, 12.238], [5.216, 6.1, 6.191], [1.629, 1.094, 7.715], [1.196, 2.768, 11.345], [0.963, 3.523, 7.878], [6.58, 9.57, 13.448], [9.397, 7.134, 9.161], [6.022, 1.21, 15.599], [4.089, 3.803, 10.807], [8.784, 9.364, 11.065], [3.754, 5.385, 9.888], [5.072, 9.456, 12.807], [2.324, 3.65, 10.56], [6.573, 4.87, 8.284], [2.074, 9.091, 7.369], [4.345, 2.144, 10.698], [2.874, 0.258, 10.022], [1.684, 1.821, 12.547], [3.95, 4.227, 12.365], [7.392, 5.172, 16.275], [6.244, 4.941, 6.677], [4.938, 7.596, 6.719], [1.471, 7.997, 8.365], [6.199, 8.6, 6.991], [1.042, 6.544, 5.84], [1.518, 5.007, 5.556], [0.704, 3.779, 6.276], [8.696, 8.434, 16.018], [3.684, 3.209, 17.735], [6.346, 6.543, 21.126], [9.846, 4.02, 20.936], [6.447, 6.331, 18.744], [8.096, 5.428, 21.418], [8.092, 9.307, 22.872], [9.797, 2.474, 18.136], [6.346, 4.019, 20.934], [3.029, 4.067, 14.791], [2.846, 6.543, 21.128], [0.978, 4.946, 19.459], [4.595, 5.429, 21.418], [1.094, 0.18, 21.404], [8.099, 6.868, 22.938], [8.191, 5.343, 19.213], [9.845, 1.3, 21.118], [4.607, 5.544, 19.343], [7.944, 0.356, 19.221], [2.444, 1.117, 15.927], [1.102, 4.938, 17.127], [4.593, 9.308, 22.876], [4.596, 6.867, 22.941], [10.223, 7.505, 16.979], [6.343, 9.271, 20.922], [4.594, 4.054, 22.887], [9.846, 6.546, 21.116], [4.593, 1.612, 22.933], [9.846, 9.274, 20.921], [6.346, 8.018, 22.509], [4.613, 4.176, 16.138], [4.554, 10.499, 19.19], [2.846, 9.269, 20.922], [1.552, 6.808, 16.57], [9.858, 4.403, 18.315], [8.846, 4.589, 16.481], [4.912, 2.331, 15.119], [1.094, 5.428, 21.417], [9.846, 8.016, 22.503], [1.096, 4.054, 22.889], [1.095, 1.612, 22.935], [5.008, 8.025, 18.313], [2.846, 8.017, 22.509], [2.845, 1.295, 21.117], [2.211, 7.006, 18.606], [3.521, 1.188, 17.593], [9.846, 2.762, 22.516], [6.345, 2.761, 22.514], [9.764, 8.3, 14.318], [0.493, 7.633, 12.968], [8.094, 4.054, 22.89], [1.646, 6.064, 12.07], [2.844, 4.019, 20.933], [7.394, 6.781, 16.622], [7.256, 1.906, 16.368], [4.594, 0.179, 21.402], [1.091, 6.867, 22.938], [6.345, 1.295, 21.12], [8.672, 1.004, 17.469], [2.782, 4.974, 18.636], [8.095, 1.612, 22.937], [3.145, 8.744, 18.731], [2.578, 8.656, 16.695], [9.866, 10.232, 16.477], [6.239, 4.697, 17.378], [1.094, 9.307, 22.875], [2.932, 5.573, 13.497], [8.095, 0.182, 21.403], [1.574, 6.788, 14.524], [2.062, 0.024, 18.414], [6.422, 9.553, 18.675], [2.845, 2.761, 22.512], [2.906, 2.156, 14.324], [7.503, 6.51, 13.522], [7.437, 9.724, 16.929], [9.91, 8.149, 19.043], [1.729, 5.502, 10.202], [7.528, 7.967, 19.025], [4.885, 8.049, 15.805], [1.664, 10.414, 11.454], [6.302, 4.076, 12.927], [2.431, 8.824, 12.448], [6.424, 4.841, 14.965], [1.282, 10.174, 16.557], [5.133, 0.338, 16.681], [3.582, 5.781, 16.712]]}, "structure_after_r2SCAN": {"cell_angstrom": [10.5, 10.5, 28.0], "elements": "O O Si O Si O O O O O Si Si O O O O O O O Si O O Si O O O O O Si O O O O Si O Si O Si O O Si O O O Si O O O Si O Si Si Si Si Si O O O O O O O O O Si Si Si Si O Si O Si Hf O O O Hf Hf O O O O O O Hf Hf O O O O O O O O O O O O O O O Hf Hf O O Hf Hf O O Hf Hf O O O Hf O O Hf Hf Hf O Hf O O O O O Hf O O Hf Hf O Hf O O O O Hf Hf O O Hf Hf Mg Ag O Ag Mg O Ag Mg Ag O O Mg O O", "tags": "00010011011110000011101100110101000001010110010010111111110011111000000011221221212122212111122122222211211112222122112211212112221121111212111211111111111111", "positions_angstrom": [[3.497, 2.172, 6.156], [4.709, 10.22, 8.484], [0.591, 2.062, 8.518], [7.469, 2.548, 9.357], [2.102, 1.363, 6.167], [1.678, 7.81, 5.059], [10.432, 3.821, 11.591], [4.217, 7.071, 13.385], [9.574, 1.588, 8.175], [8.669, 0.297, 10.276], [6.968, 4.054, 9.648], [9.538, 5.134, 11.262], [5.741, 4.143, 10.657], [1.025, 2.388, 5.501], [9.637, 4.157, 6.25], [4.038, 8.484, 5.711], [7.383, 0.137, 8.126], [5.687, 0.768, 6.316], [4.494, 7.778, 10.859], [3.973, 8.312, 12.361], [10.268, 5.993, 10.011], [10.448, 8.305, 8.792], [4.131, 1.038, 9.451], [8.153, 4.76, 10.519], [1.365, 6.654, 7.439], [8.922, 6.267, 7.87], [8.386, 8.004, 10.112], [2.26, 7.46, 9.668], [2.509, 8.99, 5.817], [10.306, 9.194, 11.585], [2.26, 10.498, 5.291], [0.633, 1.827, 10.114], [4.19, 7.248, 8.087], [8.236, 1.189, 8.994], [9.948, 6.637, 5.524], [6.011, 10.142, 7.458], [7.526, 5.428, 5.83], [3.865, 6.968, 9.638], [5.747, 3.474, 6.231], [6.535, 0.509, 14.163], [4.978, 2.168, 6.771], [6.871, 8.422, 14.457], [9.408, 6.194, 12.452], [4.911, 2.234, 8.414], [9.001, 5.64, 6.378], [7.62, 9.477, 12.184], [5.216, 6.1, 6.191], [1.629, 1.094, 7.715], [1.177, 2.764, 11.338], [0.963, 3.523, 7.878], [6.531, 9.584, 13.398], [9.39, 7.141, 9.163], [5.941, 1.236, 15.512], [4.068, 3.811, 10.802], [8.761, 9.372, 11.054], [3.735, 5.363, 9.842], [5.03, 9.477, 12.744], [2.306, 3.641, 10.551], [6.573, 4.87, 8.284], [2.074, 9.091, 7.369], [4.319, 2.146, 10.693], [2.86, 0.252, 10.001], [1.654, 1.8, 12.524], [3.933, 4.293, 12.333], [7.327, 5.175, 16.215], [6.244, 4.941, 6.677], [4.938, 7.596, 6.719], [1.471, 7.997, 8.365], [6.199, 8.6, 6.991], [1.042, 6.544, 5.84], [1.518, 5.007, 5.556], [0.704, 3.779, 6.276], [8.604, 8.456, 15.957], [3.624, 3.205, 17.656], [6.274, 6.55, 21.043], [9.774, 4.027, 20.853], [6.371, 6.319, 18.692], [8.023, 5.434, 21.335], [8.019, 9.314, 22.789], [9.727, 2.475, 18.044], [6.273, 4.025, 20.851], [2.939, 4.044, 14.73], [2.773, 6.549, 21.044], [0.905, 4.956, 19.371], [4.522, 5.435, 21.335], [1.022, 0.187, 21.321], [8.026, 6.875, 22.855], [8.13, 5.347, 19.122], [9.772, 1.306, 21.035], [4.528, 5.542, 19.257], [7.872, 0.362, 19.135], [2.356, 1.124, 15.902], [1.045, 4.945, 17.044], [4.52, 9.314, 22.792], [4.523, 6.874, 22.858], [10.128, 7.516, 16.901], [6.27, 9.278, 20.839], [4.521, 4.061, 22.804], [9.773, 6.552, 21.033], [4.521, 1.619, 22.849], [9.773, 9.281, 20.837], [6.274, 8.024, 22.425], [4.549, 4.17, 16.08], [4.48, 10.499, 19.095], [2.773, 9.275, 20.838], [1.468, 6.832, 16.538], [9.79, 4.403, 18.241], [8.78, 4.586, 16.41], [4.857, 2.359, 14.976], [1.022, 5.435, 21.334], [9.773, 8.022, 22.42], [1.024, 4.061, 22.806], [1.022, 1.618, 22.852], [4.935, 8.024, 18.26], [2.773, 8.024, 22.426], [2.772, 1.302, 21.033], [2.187, 6.982, 18.518], [3.444, 1.184, 17.559], [9.773, 2.768, 22.433], [6.272, 2.767, 22.431], [9.683, 8.309, 14.247], [0.432, 7.622, 12.953], [8.021, 4.06, 22.807], [1.603, 6.035, 12.063], [2.771, 4.025, 20.85], [7.336, 6.787, 16.524], [7.165, 1.944, 16.291], [4.521, 0.186, 21.319], [1.018, 6.874, 22.855], [6.272, 1.302, 21.037], [8.577, 1.022, 17.392], [2.708, 4.956, 18.572], [8.022, 1.619, 22.853], [3.065, 8.749, 18.68], [2.472, 8.685, 16.662], [9.769, 10.25, 16.406], [6.171, 4.709, 17.314], [1.021, 9.313, 22.791], [2.88, 5.591, 13.518], [8.022, 0.188, 21.32], [1.527, 6.834, 14.487], [1.973, 0.045, 18.394], [6.359, 9.544, 18.612], [2.772, 2.768, 22.429], [2.817, 2.143, 14.312], [7.349, 6.48, 13.411], [7.332, 9.747, 16.839], [9.854, 8.134, 18.979], [1.716, 5.497, 10.215], [7.464, 7.963, 18.922], [4.845, 7.975, 15.806], [1.644, 10.411, 11.446], [6.237, 3.935, 12.941], [2.411, 8.817, 12.406], [6.362, 4.84, 14.909], [1.18, 10.205, 16.552], [5.028, 0.374, 16.569], [3.527, 5.793, 16.56]]}, "run_times": ["melt and quench of 2 cells with the learned potential PET-MAD, 64 runs (158 atoms): 2,712 to 5,168 s each on 4 vCPUs (AMD EPYC, Intel Xeon).", "r²SCAN relaxation, 124 runs (158 atoms): 103 to 993 s each on 16 vCPUs (AMD EPYC, Intel Xeon).", "HSE06 single point, 3 runs (158 atoms): 887 to 1,082 s each on 16 vCPUs (Intel Xeon)."]}